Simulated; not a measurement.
{"material": "amorphous SiO₂/largely crystalline HfO₂ with an oxide layer of 50% Gd and 50% La", "family": "dipole layers between amorphous silica and largely crystalline hafnia", "design": {"dopant": "La", "codopant": "Gd", "share": 50}, "added_cations_1e14_per_cm2": {"Gd": 3.63, "La": 3.63}, "method": "Learned potentials made this structure. NEP89 quenched the two films, and PET-MAD relaxed them, and then, with every mass set to 25 u, melted the middle of the stack at 5000 K, held it at 3200 K for 4.5 ps, cooled it to 1400 K in 9 ps and then to 100 K, and relaxed it. r²SCAN in VASP at 420 eV (PAW, Γ point, dipole correction) then relaxed it for up to 12 steps, towards 0.12 eV/Å. Atoms tagged 0 stayed where the potentials put them, and those tagged 2 moved as one body. A threshold shift is the vacuum step of a blank, which is the same stack with a layer of HfO₂, less this stack's. The learned potential is poor for open 4f shells, so it melted Y in place of Gd, and only the DFT relaxation tells the two apart. There Gd is trivalent, with its 4f electrons held in the core, so their levels are left out of the gap. Our DFT code has no PAW file of Eu, Gd or Yb with 4f in the core, so VASP calculated these cells. The undoped ones are our DFT code's.", "check_against_measurements": "This method missed its check: for six elements, differences between mean shifts were 0.32 V off, where 0.25 was allowed and predicting no change gives 0.44. That supports a large change's direction, and not its size. The other quantities are unchecked. Measured with Gd alone, in other stacks: about −0.35 V from a cap of unknown dose, though +0.11 V without the gate's silicon overlayer (Caraveo-Frescas et al., Applied Physics Letters, 2012).", "limits": "There is no silicon channel, gate metal or fixed charge, and the layer was put at the interface by hand. The potentials have no explicit long-range electrostatics. PET-MAD's energies favour large dipoles more than r²SCAN's do, so it probably exaggerates differences between layers. The slab's free faces can set its gap. The melt's height is fixed by an assumed volume for each oxide, which the added thickness mostly repeats.", "note": "This is one small glass. Its step scatters from glass to glass by 0.6 to 1.2 V, depending on the layer, so only the mean of many is a prediction. A state's shares are of its weight inside VASP's PAW spheres, and another division would give other shares.", "zero_of_the_shifts": "The blank only adds HfO₂ to HfO₂, which should shift nothing, yet its vacuum step lies 0.26 ± 0.05 V from that of the stack with no layer, for an unknown cause. So the zero of these shifts is unsure by about that much, and those from the blank were mostly more negative than the measured ones.", "threshold_shift_of_all_cells_V": {"mean": -0.617, "standard_error": 0.077, "cells": 128, "mean_from_the_stack_with_no_layer": -0.352}, "r2SCAN": {"vacuum_step_hafnia_less_silica_eV": -1.246, "slab_gap_eV": 4.575, "highest_filled_state_shares": {"O": 0.95, "Si": 0.0, "Hf": 0.05, "La": 0.0, "Gd": 0.0}, "lowest_empty_state_shares": {"O": 0.15, "Si": 0.0, "Hf": 0.83, "La": 0.02, "Gd": 0.0}, "threshold_shift_V": -0.677, "largest_force_left_eV_per_angstrom": 0.3, "dopants": {"Gd": {"effective_coordination_number": 5.42, "oxygen_bond_angstrom": 2.295, "share_of_its_oxygens_on_Si": 0.61, "share_of_its_oxygens_on_Hf": 0.44}, "La": {"effective_coordination_number": 4.11, "oxygen_bond_angstrom": 2.346, "share_of_its_oxygens_on_Si": 0.81, "share_of_its_oxygens_on_Hf": 0.19}}, "Si_O_Si_bridges": 39, "oxygens_on_one_Si": 18, "O_O_bonds": 0}, "structure_from_the_learned_potentials": {"cell_angstrom": [10.5, 10.5, 29.0], "elements": "O O O O O Si O Si O O O O Si O Si O Si O Si O O O O Si O Si Si Si O Si O O O Si O Si Si O Si Si O O Si O O Si O Si O O O O O O O Si Si O O O O Si O O O O O O Si O O Si O O O O Hf O Hf Hf Hf Hf O O O O O O O Hf O O O O O O Hf O Hf Hf O O O O O O Hf O O O O Hf O Hf O O O Hf O Hf O O O O Hf O O O O O Hf Hf Hf O O Hf Hf O O Hf O Hf Hf Hf O La O O Gd O O La Gd La O O O Gd O O La O Gd O", "tags": "11101000101010011001111111101001000111111101001000110011101000000100001011211122222121222121112122121111212211212121222222112212221211111211211211111111111111111111", "positions_angstrom": [[3.352, 2.021, 9.884], [2.587, 7.751, 9.889], [6.656, 4.803, 11.081], [7.817, 4.798, 7.899], [5.793, 3.612, 15.25], [1.522, 1.25, 6.148], [5.402, 3.393, 7.642], [4.64, 0.647, 6.279], [9.041, 9.011, 10.983], [2.52, 8.545, 5.328], [4.318, 4.583, 9.709], [1.077, 5.396, 6.629], [4.217, 0.752, 9.315], [9.558, 6.74, 7.86], [8.636, 4.002, 6.743], [9.425, 1.142, 9.295], [3.336, 7.644, 11.344], [3.071, 0.876, 6.034], [10.462, 2.067, 8.502], [3.95, 9.086, 11.738], [2.38, 7.252, 12.608], [7.712, 7.056, 9.474], [1.347, 1.042, 11.647], [6.874, 4.276, 16.301], [9.192, 1.056, 16.254], [2.5, 7.474, 14.252], [5.412, 9.788, 11.633], [1.106, 8.886, 6.045], [6.443, 8.685, 11.072], [4.436, 5.568, 5.647], [0.708, 10.421, 5.585], [0.805, 2.826, 9.713], [4.964, 9.688, 5.646], [10.241, 6.297, 6.441], [1.336, 2.779, 5.542], [7.856, 7.956, 10.827], [5.05, 5.052, 11.081], [2.567, 4.225, 14.302], [3.281, 3.511, 13.037], [9.496, 1.375, 14.696], [4.577, 6.586, 11.293], [7.006, 3.293, 17.607], [2.011, 4.146, 6.175], [9.138, 5.102, 10.19], [1.316, 8.785, 7.672], [4.153, 4.334, 8.127], [2.213, 3.447, 11.818], [5.995, 3.208, 6.118], [0.04, 7.7, 5.663], [4.352, 5.691, 7.268], [1.12, 6.922, 14.936], [8.825, 7.604, 15.212], [7.597, 3.036, 6.012], [9.241, 5.176, 5.773], [3.016, 10.183, 9.222], [1.943, 2.262, 10.722], [8.187, 5.224, 11.533], [9.753, 3.099, 7.484], [7.99, 6.804, 12.044], [5.626, 4.54, 5.253], [3.855, 8.33, 7.567], [4.02, 8.399, 5.937], [4.667, 7.1, 5.201], [5.421, 1.825, 5.514], [1.115, 1.322, 7.693], [5.313, 0.441, 10.474], [2.792, 3.655, 7.528], [5.012, 0.698, 7.864], [2.661, 8.774, 8.589], [3.067, 4.83, 5.133], [4.593, 4.255, 12.425], [8.626, 5.834, 8.829], [3.931, 2.83, 17.874], [5.711, 3.007, 19.78], [2.233, 2.029, 23.866], [7.616, 5.806, 18.365], [4.02, 9.395, 19.794], [5.813, 8.354, 19.716], [7.483, 8.427, 23.439], [2.231, 5.84, 22.344], [0.482, 8.428, 23.441], [0.483, 3.176, 23.441], [7.483, 6.954, 22.051], [5.908, 8.286, 16.318], [0.482, 9.678, 21.856], [3.82, 8.07, 18.049], [0.483, 1.705, 22.051], [5.734, 7.282, 23.865], [0.483, 4.428, 21.858], [6.048, 7.225, 18.019], [9.23, 9.721, 23.812], [2.512, 9.11, 14.634], [2.248, 3.045, 19.832], [4.022, 0.218, 18.274], [9.231, 2.029, 23.865], [0.552, 2.741, 18.013], [3.983, 8.427, 23.442], [7.481, 1.704, 22.051], [5.659, 1.566, 18.24], [5.732, 5.84, 22.343], [0.451, 5.571, 18.285], [9.327, 0.358, 20.133], [5.63, 5.546, 20.082], [0.5, 8.047, 18.117], [2.232, 7.28, 23.867], [9.318, 8.314, 20.161], [5.731, 0.591, 22.34], [9.232, 7.28, 23.866], [5.709, 0.321, 20.172], [2.241, 8.276, 20.067], [3.98, 4.426, 21.86], [0.537, 9.472, 19.787], [7.482, 9.678, 21.855], [2.179, 6.822, 18.655], [3.98, 9.677, 21.858], [3.523, 5.42, 18.014], [2.23, 9.722, 23.815], [2.232, 0.592, 22.342], [0.483, 6.955, 22.052], [9.232, 0.592, 22.34], [5.732, 2.031, 23.866], [5.732, 4.472, 23.817], [7.493, 0.623, 18.365], [9.262, 5.518, 20.273], [7.482, 3.176, 23.441], [3.982, 1.704, 22.052], [2.238, 5.571, 20.228], [3.982, 6.953, 22.055], [7.48, 4.427, 21.858], [2.229, 4.471, 23.818], [7.332, 4.287, 19.699], [9.232, 5.841, 22.342], [7.533, 9.604, 19.74], [5.535, 0.842, 16.243], [0.471, 0.17, 18.146], [2.233, 1.539, 18.231], [3.962, 4.175, 19.643], [9.232, 4.47, 23.814], [2.218, 0.335, 20.101], [9.389, 1.48, 18.264], [5.733, 9.722, 23.814], [0.454, 4.082, 19.669], [9.304, 6.88, 18.781], [3.982, 3.176, 23.442], [8.898, 4.473, 12.734], [10.288, 4.842, 14.482], [0.182, 2.489, 14.502], [9.065, 3.09, 19.547], [4.107, 9.627, 16.313], [3.818, 6.784, 14.906], [8.186, 1.604, 13.789], [6.876, 7.064, 14.625], [3.926, 4.75, 15.958], [9.468, 0.624, 11.457], [3.782, 2.033, 13.54], [7.847, 8.282, 18.141], [8.216, 4.788, 15.587], [6.002, 1.595, 14.297], [2.376, 0.822, 16.256], [5.937, 5.657, 16.54], [10.436, 8.929, 15.862], [10.29, 0.03, 14.077], [1.916, 0.892, 14.106], [5.865, 10.295, 13.075]]}, "structure_after_r2SCAN": {"cell_angstrom": [10.5, 10.5, 29.0], "elements": "O O O O O Si O Si O O O O Si O Si O Si O Si O O O O Si O Si Si Si O Si O O O Si O Si Si O Si Si O O Si O O Si O Si O O O O O O O Si Si O O O O Si O O O O O O Si O O Si O O O O Hf O Hf Hf Hf Hf O O O O O O O Hf O O O O O O Hf O Hf Hf O O O O O O Hf O O O O Hf O Hf O O O Hf O Hf O O O O Hf O O O O O Hf Hf Hf O O Hf Hf O O Hf O Hf Hf Hf O La O O Gd O O La Gd La O O O Gd O O La O Gd O", "tags": "11101000101010011001111111101001000111111101001000110011101000000100001011211122222121222121112122121111212211212121222222112212221211111211211211111111111111111111", "positions_angstrom": [[3.382, 2.079, 9.724], [2.564, 7.682, 9.814], [6.718, 4.72, 10.987], [7.817, 4.798, 7.899], [6.176, 3.639, 14.901], [1.522, 1.25, 6.148], [5.402, 3.393, 7.642], [4.64, 0.647, 6.279], [9.176, 8.798, 10.802], [2.52, 8.545, 5.328], [4.328, 4.572, 9.697], [1.077, 5.396, 6.629], [4.228, 0.758, 9.303], [9.558, 6.74, 7.86], [8.636, 4.002, 6.743], [9.415, 1.105, 9.216], [3.395, 7.557, 11.207], [3.071, 0.876, 6.034], [10.462, 2.067, 8.502], [3.932, 9.024, 11.597], [2.501, 7.057, 12.467], [7.613, 7.013, 9.404], [1.512, 1.019, 11.454], [7.194, 4.24, 16.047], [9.291, 1.161, 15.872], [2.753, 7.366, 14.085], [5.369, 9.764, 11.637], [1.106, 8.886, 6.045], [6.56, 8.843, 11.062], [4.436, 5.568, 5.647], [0.708, 10.421, 5.585], [0.788, 2.86, 9.678], [4.964, 9.688, 5.646], [10.241, 6.297, 6.441], [1.336, 2.779, 5.542], [7.844, 7.935, 10.722], [5.14, 5.094, 10.985], [2.625, 4.212, 14.156], [3.357, 3.574, 12.867], [9.688, 1.339, 14.327], [4.755, 6.664, 11.065], [7.203, 3.243, 17.337], [2.011, 4.146, 6.175], [9.192, 5.142, 10.178], [1.316, 8.785, 7.672], [4.153, 4.334, 8.127], [2.292, 3.503, 11.657], [5.995, 3.208, 6.118], [0.04, 7.7, 5.663], [4.352, 5.691, 7.268], [1.467, 6.807, 14.92], [9.145, 7.44, 14.926], [7.597, 3.036, 6.012], [9.241, 5.176, 5.773], [3.036, 10.17, 9.238], [2.002, 2.307, 10.59], [8.212, 5.204, 11.497], [9.753, 3.099, 7.484], [7.906, 6.789, 11.937], [5.626, 4.54, 5.253], [3.855, 8.33, 7.567], [4.02, 8.399, 5.937], [4.667, 7.1, 5.201], [5.421, 1.825, 5.514], [1.115, 1.322, 7.693], [5.255, 0.489, 10.549], [2.792, 3.655, 7.528], [5.012, 0.698, 7.864], [2.661, 8.774, 8.589], [3.067, 4.83, 5.133], [4.629, 4.452, 12.38], [8.626, 5.834, 8.829], [4.184, 2.835, 17.487], [5.912, 3.01, 19.449], [2.472, 2.037, 23.415], [7.867, 5.77, 18.028], [4.239, 9.388, 19.361], [6.04, 8.377, 19.351], [7.722, 8.434, 22.988], [2.47, 5.848, 21.893], [0.721, 8.435, 22.991], [0.722, 3.184, 22.99], [7.722, 6.961, 21.6], [6.191, 8.243, 16.043], [0.721, 9.686, 21.406], [4.068, 8.06, 17.673], [0.722, 1.713, 21.601], [5.972, 7.289, 23.414], [0.722, 4.436, 21.408], [6.268, 7.148, 17.744], [9.469, 9.728, 23.362], [2.672, 9.014, 14.368], [2.481, 3.058, 19.401], [4.254, 0.214, 17.858], [9.47, 2.037, 23.414], [0.776, 2.722, 17.624], [4.222, 8.434, 22.992], [7.72, 1.712, 21.6], [5.89, 1.547, 17.914], [5.97, 5.848, 21.892], [0.698, 5.556, 17.855], [9.568, 0.358, 19.715], [5.858, 5.574, 19.624], [0.731, 8.036, 17.753], [2.471, 7.288, 23.417], [9.564, 8.314, 19.744], [5.97, 0.599, 21.89], [9.471, 7.287, 23.416], [5.931, 0.327, 19.749], [2.468, 8.284, 19.64], [4.219, 4.434, 21.409], [0.76, 9.473, 19.356], [7.721, 9.685, 21.404], [2.418, 6.825, 18.236], [4.219, 9.684, 21.407], [3.787, 5.439, 17.642], [2.469, 9.729, 23.365], [2.47, 0.599, 21.891], [0.721, 6.962, 21.601], [9.471, 0.599, 21.889], [5.971, 2.038, 23.415], [5.97, 4.48, 23.367], [7.725, 0.6, 17.988], [9.542, 5.514, 19.852], [7.721, 3.184, 22.991], [4.221, 1.712, 21.602], [2.469, 5.58, 19.8], [4.221, 6.96, 21.604], [7.719, 4.435, 21.407], [2.468, 4.479, 23.367], [7.562, 4.238, 19.305], [9.471, 5.848, 21.892], [7.776, 9.579, 19.323], [5.824, 0.897, 15.913], [0.656, 0.157, 17.701], [2.465, 1.533, 17.826], [4.187, 4.172, 19.245], [9.47, 4.477, 23.364], [2.437, 0.337, 19.657], [9.601, 1.49, 17.873], [5.972, 9.73, 23.364], [0.688, 4.086, 19.24], [9.541, 6.86, 18.383], [4.221, 3.183, 22.992], [8.881, 4.527, 12.742], [10.566, 4.828, 14.33], [0.361, 2.438, 14.091], [9.301, 3.093, 19.145], [4.45, 9.604, 15.859], [4.151, 6.76, 14.617], [8.406, 1.416, 13.317], [7.097, 7.023, 14.379], [4.215, 4.633, 15.664], [9.659, 0.395, 11.286], [3.963, 2.116, 13.273], [8.063, 8.224, 17.795], [8.642, 4.633, 15.532], [6.232, 1.639, 13.95], [2.623, 0.852, 15.897], [6.236, 5.609, 16.246], [10.7, 8.841, 15.551], [10.487, -0.043, 13.805], [2.15, 0.812, 13.771], [5.619, 10.114, 13.194]]}, "run_times": ["melt and quench of 2 cells with the learned potential PET-MAD, 64 runs (164 atoms): 2,233 to 5,214 s each on 4 vCPUs (AMD EPYC, Intel Xeon).", "r²SCAN relaxation in VASP, 128 runs (164 atoms): 1,324 to 6,794 s each on 16 vCPUs (AMD EPYC, Intel Xeon).", "HSE06 single point in VASP, 4 runs (164 atoms): 1,535 to 2,508 s each on 16 vCPUs (AMD EPYC)."]}